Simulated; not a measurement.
{"formula": "KSi", "space_group": "I4_1/acd", "property": "large polarons", "method": {"name": "r²SCAN, by Fröhlich's model and Feynman's solution of it, from the band masses, the Born charges and the vibrations at Γ", "program": "dft", "known_error": "In our tests on six simple semiconductors and halides, the electrons' coupling lay within 20% of the value that follows from measurements in five (listed by Devreese, arXiv:cond-mat/0004497) and was half of it in CuCl (whose measured phonon we took from memory), and holes, edges of d or f bands and compounds of Pb, Bi or Po weren't tested."}, "notes": ["Masses are in electron masses, at the polar phonons' energy from each band edge, and α is the Fröhlich coupling. The model leaves out short-range forces, which can trap a carrier whatever its α.", "Here k is in the reciprocal vectors of the cell that is given.", "The remaining notes are on the crystal's structure and ground state.", "A real form can lie above another if it is made at high pressure or temperature. DFT can also misrank two forms, as r²SCAN puts rutile above anatase, and hcp Co above bcc.", "The gap in r²SCAN is typically 20 to 30% too narrow, by our tests."], "caution": "The crystal's structure or ground state is in some doubt; see the notes after the results.", "values": {"electron_frohlich_coupling": 1.07, "electron_polaron_binding_meV": 21, "electron_polaron_mass_m_e": 0.47, "hole_frohlich_coupling": 1.66, "hole_polaron_binding_meV": 34, "hole_polaron_mass_m_e": 1.2, "mean_longitudinal_polar_phonon_meV": 20}, "structure": {"origin_choice": 2, "cell": {"a": 10.585, "c": 17.207}, "sites": [["K", "16e", 0.1427, 0, 0.25], ["K", "16f", 0.1221, 0.3721, 0.125], ["Si", "32g", 0.0614, 0.1531, 0.4242]], "relaxed_in": "r²SCAN", "starting_structure": "a calculated one from the Materials Project"}, "ground_state": {"method": "r²SCAN", "program": "dft", "energy_above_hull_meV_per_atom": 15, "magnetic_order": "none"}, "notes_on_the_results": {"notes": ["ε∞ is 6.15 and ε₀ is 10.4, and 1/ε∞ − 1/ε₀, as a mean over directions, is 0.0661. The longitudinal polar modes that screen most lie between 16 and 21 meV.", "Electrons, at the zone-boundary point k = (0.5, 0.5, 0): the conductivity mass is 0.39, and α uses ⟨√m⟩² = 0.37, over 2 bands. Summed over the polar modes, α is 1.07, and with a mean phonon of 20 meV the length √(ħ/2mω) is 22.7 Å. The polaron is bound by 21.4 meV, and its mass is 0.47. By direction and band, the masses run from about 0.22 to 0.72 or more, so one mass stands for them only roughly. Another valley at the zone-boundary point k = (0, 0, 1), 0.12 eV further from the gap, is left out.", "Holes, at Γ: the conductivity mass is 0.91, and α uses ⟨√m⟩² = 0.91. Summed over the polar modes, α is 1.66, and with a mean phonon of 20 meV the length √(ħ/2mω) is 14.5 Å. The polaron is bound by 33.7 meV, and its mass is 1.2.", "The remaining notes are on the crystal's structure and ground state.", "The crystal lies 15 meV per atom above another structure of this formula, a measured one (COD 8102921) in space group P-43n."]}, "run_times": {"this_property": ["r²SCAN DFPT Γ-point phonons, permittivity and Born charges with their ground state (32 atoms, 16 k-points, further k-points of its own for the field's response): 26 min on 4 vCPUs (AMD EPYC 7571).", "r²SCAN single point with band energies, 5 runs (32 atoms, 16 k-points): from 16 s (bands at 8 k-points) to 33 s (bands at 49 k-points) on 16 vCPUs (Intel Xeon), summing to 2.0 min.", "r²SCAN single point with band energies (32 atoms, 16 k-points, bands at 1 k-point): 20 s on 4 vCPUs (Intel Xeon).", "Together these used 2.3 vCPU-hours."]}}